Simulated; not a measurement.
{"formula": "C4H4CuN4O6", "space_group": "Pmna", "property": "dielectric response", "method": {"name": "r²SCAN+rVV10 finite displacements for the vibrations and the Born charges, by forces and Berry phases, and HSE06 perturbation theory for the electronic permittivity, at 0 K, in its magnetic order and averaged over that order's domains", "program": "dft", "known_error": "In our tests of this method on magnetic insulators in which HSE06 gave a value, most of them with a U, the electronic permittivity was typically 5% from the measured one (12 crystals, whose mean errors reached 10%), and the static one typically 7% (15, many measured at room temperature, whose mean errors reached 21%), but no tested crystal was molecular or hydrogen-bonded or was made of layers or chains."}, "notes": ["Perturbation theory here doesn't take r²SCAN with spin, so the electronic permittivity is HSE06's, on the same structure.", "Harmonic stretches of bonds to H lie several per cent above the real ones.", "Any group that turns in the real crystal, and would add to the static permittivity, is held here in one orientation.", "The indices and the reflectance, at normal incidence, hold well below the gap and above the vibrations, and the polarisability is by Clausius and Mossotti's relation. A single permittivity is a mean over directions, and the single index and the reflectance follow from the mean electronic permittivity. The principal indices are listed lowest first, and the birefringence is their spread.", "Tensors have x along a and y in the plane of a and b, and a Born tensor is that of the atom at its site's listed position, with a row for each direction of the field. An element's sites are numbered in the structure's order.", "The listed frequencies are harmonic, at Γ and transverse, with each degenerate set given once. Stability away from Γ wasn't calculated.", "The remaining notes are on the crystal's structure and ground state.", "Without a U, the gap in r²SCAN+rVV10 of a compound with moments on an open d shell can be several times too narrow.", "r²SCAN+rVV10 can choose the wrong magnetic order, or give one to a crystal that really has none."], "structure": {"cell": {"a": 6.624, "b": 5.085, "c": 11.557}, "sites": [["Cu", "2a", 0, 0, 0], ["C", "8i", 0.1045, 0.1731, 0.4357], ["O", "4h", 0, 0.0137, 0.8272], ["O", "4h", 0, 0.3309, 0.7015], ["O", "4h", 0, 0.4194, 0.886], ["N", "4e", 0.2941, 0, 0], ["N", "4h", 0, 0.2625, 0.8032], ["H", "8i", 0.19, 0.3102, 0.3836]], "relaxed_in": "r²SCAN+rVV10", "starting_structure": "a measured one from the Crystallography Open Database"}, "values": {"static_permittivity": 4.23, "electronic_permittivity": 2.76, "ionic_permittivity": 1.47, "refractive_index": 1.66, "principal_refractive_indices": [1.624, 1.657, 1.703], "birefringence": 0.078, "reflectance_below_the_gap": 0.062, "electronic_polarisability_Å3_per_formula_unit": 17.2, "static_permittivity_tensor": [[4.15, 0, 0], [0, 3.87, 0], [0, 0, 4.68]], "electronic_permittivity_tensor": [[2.75, 0, 0], [0, 2.64, 0], [0, 0, 2.9]], "born_charges_e": [{"site": "Cu", "mean": 1.65, "tensor": [[1.89, 0, 0], [0, 1.21, -0.73], [0, -0.47, 1.86]]}, {"site": "C", "mean": 0.04, "tensor": [[-0.02, -0.23, 0.15], [0.53, -0.01, 0.08], [-0.53, 0.16, 0.16]]}, {"site": "O1", "mean": -1.04, "tensor": [[-0.35, 0, 0], [0, -1.61, 0.46], [0, 0.6, -1.17]]}, {"site": "O2", "mean": -1.07, "tensor": [[-0.29, 0, 0], [0, -0.82, 0.41], [0, 0.66, -2.1]]}, {"site": "O3", "mean": -1.0, "tensor": [[-0.47, 0, 0], [0, -1.27, -0.44], [0, -0.3, -1.27]]}, {"site": "N1", "mean": -0.16, "tensor": [[-0.37, 0, 0], [0, -0.04, 0.19], [0, 0.31, -0.06]]}, {"site": "N2", "mean": 1.97, "tensor": [[0.25, 0, 0], [0, 2.62, -0.05], [0, -0.86, 3.03]]}, {"site": "H", "mean": 0.2, "tensor": [[0.16, 0.03, -0.02], [0, 0.26, -0.01], [0.06, -0.06, 0.16]]}], "infrared_active_frequencies_cm-1": [49, 74, 83, 89, 102, 115, 143, 146, 162, 167, 204, 215, 225, 335, 341, 359, 366, 496, 500, 713, 713, 754, 755, 805, 830, 838, 1006, 1039, 1040, 1091, 1112, 1117, 1146, 1268, 1276, 1281, 1289, 1440, 1448, 1496, 1497, 1511, 3206, 3213, 3213], "permittivity_that_each_adds": [0.23, 0.39, 0.0, 0.01, 0.07, 0.02, 0.19, 0.1, 0.0, 0.0, 0.0, 0.01, 0.03, 0.11, 0.02, 0.0, 0.02, 0.02, 0.01, 0.0, 0.0, 0.0, 0.0, 0.0, 0.0, 0.01, 0.0, 0.0, 0.01, 0.0, 0.0, 0.0, 0.0, 0.0, 0.01, 0.01, 0.07, 0.0, 0.02, 0.0, 0.07, 0.0, 0.0, 0.0, 0.0], "other_optical_frequencies_cm-1": [35, 54, 58, 70, 84, 98, 101, 107, 113, 116, 139, 140, 143, 149, 152, 214, 216, 230, 259, 262, 268, 268, 363, 366, 692, 693, 704, 705, 714, 714, 751, 751, 757, 758, 805, 813, 813, 920, 926, 995, 1001, 1011, 1042, 1042, 1070, 1070, 1092, 1146, 1235, 1247, 1296, 1310, 1357, 1358, 1493, 1510, 1556, 1565, 1566, 1646, 1646, 3204, 3205, 3207, 3217, 3217], "highest_polar_longitudinal_frequency_cm-1": 3215}, "ground_state": {"method": "r²SCAN+rVV10", "program": "dft", "energy_above_hull_meV_per_atom": 595, "magnetic_order": "antiferromagnetic"}, "notes_on_the_results": {"notes": ["Of the 1.47 that the ions add to the mean permittivity, 0.39 comes from the vibration at 74 cm⁻¹ (kinetic energy 66% O, 14% Cu and 12% N), 0.23 from that at 49 cm⁻¹ (31% O, 26% Cu, 25% C and 16% N) and 0.19 from that at 143 cm⁻¹ (44% O, 24% C and 21% N). The polar vibrations' mean frequency, weighted by what each adds and taken over inverse squares, is 87 cm⁻¹.", "The lowest optical vibration's kinetic energy is 35% Cu, 25% C, 22% O and 16% N, and the highest one's 91% H.", "The structure's symmetry forbids piezoelectricity.", "For comparison, the crystal was relaxed again and calculated wholly in PBEsol, with a U of 7 eV on Cu, without dispersion forces. Its volume there is 6.2% larger. Its gap on the k-mesh is then 1.66 eV. That gives a mean electronic permittivity of 2.98 and a static one of 5.03, with the lowest vibration at 32 cm⁻¹. That relaxation, and any run in PBEsol with phonons or Berry phases, count in this record's times, but not in its values."]}, "run_times": {"this_property": ["r²SCAN+rVV10 finite-difference Γ-point phonons with their ground state (76 atoms, 20 k-points, spin-polarised): 30 min on 16 vCPUs (AMD EPYC).", "r²SCAN+rVV10 single point with Berry-phase polarisation, 58 runs (76 atoms, 54 k-points, spin-polarised): 41 s to 3.5 min each on 16 vCPUs, summing to 93 min.", "HSE06 single point (76 atoms, 6 k-points, spin-polarised): 87 s on 16 vCPUs (AMD EPYC).", "HSE06 DFPT permittivity and Born charges with their ground state (76 atoms, 6 k-points, further k-points of its own for the field's response, spin-polarised): 13 min on 32 vCPUs (AMD EPYC).", "PBEsol+U single point, 2 runs (76 atoms, 12 k-points, spin-polarised): 16 to 19 s each on 16 vCPUs.", "PBEsol+U search for the lowest filling of the orbitals (76 atoms, 4 k-points, spin-polarised, light settings): 41 s on 4 vCPUs (AMD EPYC).", "PBEsol+U relaxation, 2 runs (76 atoms, spin-polarised): 50 s (60 k-points, 2 steps) and 65 s (12 k-points, 12 steps) on 16 vCPUs (AMD EPYC).", "PBEsol+U single point with band energies, 2 runs (76 atoms, 60 k-points, spin-polarised): 1.9 min (bands at 58 k-points) and 1.9 min (bands at 45 k-points) on 16 vCPUs (AMD EPYC).", "PBEsol+U DFPT Γ-point phonons, permittivity and Born charges with their ground state (76 atoms, 20 k-points, further k-points of its own for the field's response, spin-polarised): 11 min on 16 vCPUs (AMD EPYC).", "Together these used 45 vCPU-hours."]}}